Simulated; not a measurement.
{"formula": "NaCuNpCl6", "space_group": "P-31c", "property": "orbital make-up of the electronic states", "method": {"name": "r²SCAN+U+rVV10 (U = 3 eV on Cu), with Löwdin's projections of the states", "program": "our DFT code", "known_error": "In our tests on eleven compounds of Cr to Ni, VASP's U, which acts on other orbitals than our DFT code's, gave the d states 1 to 9 points more of the valence edge, in one made the lowest empty state another band's, and moved the d states' centre up by up to 0.4 eV and the anion's p down by up to 0.6 in the five where those were compared, while another choice of orbitals often changes a share by 10 to 60% of itself."}, "notes": ["Our DFT code projects the states on free atoms' orbitals, made orthogonal by Löwdin's method, and our own script averages over energy, so counts and shares are approximate.", "A shell's centre is the mean energy of the middle 80% of its filled states, over all its element's atoms, and its marks are the means around their 10% and 90% points. Its count includes its share of the bonds, so a formally empty shell has one too.", "Energies are from the valence-band top, and states are counted down to −12 eV, or −17 for Np 6d and Cl 3p. A shell may have gaps between its marks, so its centre is a mean and needn't be a level. Weight in a distant band can pull a mark far out, and the centre too.", "The U lowers the filled states of the shell that it acts on and raises the empty ones, so these figures depend on its size.", "In reality the 5f states of Np are much changed by spin–orbit coupling and by correlation, which are left out, so their figures are only a rough guide.", "The shares of the highest filled and the lowest empty state are means over any states that are degenerate with them. Those within 0.3 eV can differ, since a flatter band nearby can outweigh that state.", "The rest of the states lies in shells that aren't named, such as most elements' outer s, or in no orbital, as between the atoms. Most metals' empty p shells aren't projected on, so their neighbours' counts and shares take in part of that weight.", "The d shell of Np is wide enough to take in part of the neighbours' states, so its weight in the filled states can be too high.", "The remaining notes are on the crystal's structure and ground state.", "A partly filled 5f shell has several states in r²SCAN, and a calculation can end in one that is up to 0.1 eV per atom above the lowest, with another gap and another ranking of the magnetic orders.", "The ground state's moments on neptunium are the spins alone, without the orbital moments that spin–orbit coupling brings. The real moments on neptunium, and their order, may be quite different, or they may vanish.", "r²SCAN puts the filled 5f levels of neptunium too high and the empty ones too low, so the real gap may be much wider than r²SCAN's, as it was by 1.5 to 2 eV in our tests of three dioxides.", "r²SCAN+U+rVV10 can choose the wrong magnetic order, or give one to a crystal that really has none."], "caution": "The crystal's structure or ground state is in some doubt; see the notes after the results.", "values": {"filled_shells": {"Cu 3d": {"electrons_per_atom": 9.9, "centre_eV": -1.01, "lower_mark_eV": -3.2, "upper_mark_eV": -0.1}, "Np 6d": {"electrons_per_atom": 2.1, "centre_eV": null, "lower_mark_eV": null, "upper_mark_eV": -2.8}, "Np 5f": {"electrons_per_atom": 3.9, "centre_eV": -1.33, "lower_mark_eV": -3.0, "upper_mark_eV": -0.7}, "Cl 3p": {"electrons_per_atom": 5.4, "centre_eV": -3.1, "lower_mark_eV": -4.3, "upper_mark_eV": -1.7}}, "shares_within_0.3_eV_of_the_valence_band_top_percent": {"Cu 3d": 66, "Cl 3p": 29, "Np 5f": 3, "Np 6d": 1, "the rest": 2}, "shares_within_0.3_eV_of_the_conduction_band_bottom_percent": {"Np 5f": 87, "Cl 3p": 11, "Cu 3d": 1, "the rest": 1}, "shares_of_the_highest_filled_state_percent": {"Cu 3d": 61, "Cl 3p": 32, "Np 5f": 5, "the rest": 1}, "shares_of_the_lowest_empty_state_percent": {"Np 5f": 87, "Cl 3p": 10, "the rest": 2}, "other_spins_edge_below_the_valence_band_top_eV": 0.11, "other_spins_edge_above_the_conduction_band_bottom_eV": 0.5, "top_and_bottom_have_opposite_spins": false}, "structure": {"cell": {"a": 6.452, "c": 12.373}, "sites": [["Na", "2b", 0, 0, 0], ["Cu", "2c", "1/3", "2/3", 0.25], ["Np", "2d", "2/3", "1/3", 0.25], ["Cl", "12i", 0.0091, 0.3531, 0.1295]], "relaxed_in": "r²SCAN+U+rVV10 (U = 3 eV on Cu)", "starting_structure": "a calculated one from the Alexandria database"}, "ground_state": {"method": "r²SCAN+U+rVV10", "program": "our DFT code", "energy_above_hull_meV_per_atom": 16, "magnetic_order": "ferromagnetic", "kind_of_order_is_decided_in_this_method": false}, "notes_on_the_results": {"notes": ["Part of Np 6d lies far down, among the s bands, which pull its lower mark down to −15.3 eV, and can pull its centre too, which comes out at −6.01 eV, so neither is given as a value.", "The remaining notes are on the crystal's structure and ground state.", "The magnetic order is undecided, since the lowest states are too close to rank with confidence."]}, "run_times": {"this_property": ["Our DFT code, r²SCAN+U+rVV10 single point with density of states (18 atoms, 75 k-points, 500-point k-mesh for the density of states, spin-polarised): 2.8 min on 16 vCPUs (Intel Xeon)."]}}